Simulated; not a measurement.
{"formula": "KZn(O2)Cl3", "space_group": "P2_1/c", "property": "magnetic ground state among collinear orders", "method": {"name": "r²SCAN+rVV10", "program": "dft", "known_error": "On insulators without a U in our tests, it told rightly whether a magnet has a net moment or is an antiferromagnet in 124 of 135, missed measured ordered moments by 0.4 μB on average, and gave an order to 9 of 22 that really have none. Its competing phases and elements may have used any of our builds. Put on one zero, their energies agreed within 0.13 meV per atom in nine of ten, but about one magnetic run in fifty ended in another state."}, "notes": ["The moments are spins alone, and a site's is that within a sphere whose radius is about 0.4 of its atom's shortest bond.", "A label such as O1 counts that element's sites, in the structure's order.", "Where the moments lie on non-metals, the gap in r²SCAN+rVV10 can be far narrower than a hybrid functional's."], "caution": "Some of these results are doubtful; see the notes after them.", "values": {"magnetic_order": "ferromagnetic", "kind_of_order_is_decided_in_this_method": false, "net_moment_μB_per_formula_unit": 2.0, "magnetisation_T": 0.13, "site_moments_μB": {"O1": 0.56, "O2": 0.58}}, "structure": {"cell": {"a": 6.143, "b": 10.559, "c": 11.043, "beta": 99.45}, "sites": [["K", "4e", 0.0901, 0.1764, 0.3279], ["Zn", "4e", 0.4785, 0.6065, 0.889], ["Cl", "4e", 0.2016, 0.5908, 0.7365], ["Cl", "4e", 0.2634, 0.2525, 0.5947], ["Cl", "4e", 0.3611, 0.5978, 0.0827], ["O", "4e", 0.2441, 0.5853, 0.3976], ["O", "4e", 0.3312, 0.0147, 0.8833]], "relaxed_in": "r²SCAN+rVV10", "starting_structure": "a calculated one from the Alexandria database"}, "ground_state": {"method": "r²SCAN+rVV10", "program": "dft", "energy_above_hull_meV_per_atom": 29}, "notes_on_the_results": {"notes": ["The lowest orders that were compared lie within 1 meV per magnetic atom of each other, so in this method the crystal would order only below about 10 K, if at all, unless other pairs of spins couple more strongly.", "The magnetic order is undecided, since the lowest states are too close to rank with confidence. One of them has opposed spins and no net moment, and the values are for another.", "This is the lowest state found from 12 collinear starts. The gap depends on the order: in r²SCAN+rVV10 and on the same k-points, another state, with opposed spins and no net moment, has a gap that is 0.06 eV wider."]}}